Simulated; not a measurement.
{"formula": "ScAlSi", "space_group": "Cmcm", "property": "plasma frequency and Fermi velocity", "method": {"name": "r²SCAN", "program": "The DFT code and BoltzTraP2 26.3.1", "known_error": "In our tests on 28 metals, its plasma frequencies missed the measured ones by 13% in the median and were mostly too high, most of all in the magnets Fe and FeSn, at 1.7 and 2.6 times the measured."}, "notes": ["BoltzTraP2 interpolated the bands from 345 irreducible k-points. The sums over the Fermi surface are at 300 K, without spin–orbit coupling. The plasma frequency is Drude's, unscreened. All electrons are taken to have one mean free path λ, which isn't calculated. Correlations that make electrons heavier are left out."], "values": {"plasma_frequency_eV": 4.14, "rms_fermi_velocity_1e5_m_per_s": 6.07, "resistivity_times_mean_free_path_1e-16_ohm_m2": 18.8, "lowest_plasma_frequency_eV": 3.22, "highest_plasma_frequency_eV": 4.75, "resistivity_times_mean_free_path_along_best_axis_1e-16_ohm_m2": 13.3, "resistivity_times_mean_free_path_along_worst_axis_1e-16_ohm_m2": 28.9}, "structure": {"cell": {"a": 3.889, "b": 9.689, "c": 5.472}, "sites": [["Sc", "4c", 0, 0.3058, 0.25], ["Al", "4a", 0, 0, 0], ["Si", "4c", 0, 0.6066, 0.25]], "relaxed_in": "r²SCAN", "starting_structure": "a calculated one, made by putting other elements into a structure from the Materials Project or the Crystallography Open Database and relaxing it with the learned potential PET-OMat"}, "ground_state": {"method": "r²SCAN", "program": "dft", "energy_above_hull_meV_per_atom": 11, "magnetic_order": "none"}, "notes_on_the_results": {"notes": ["The plasma frequency is 4.75 eV along a, 4.30 along c and 3.22 along b, with a root mean square of 4.14. On their own k-mesh, these sums have 0.31 states per eV and atom at the Fermi level.", "The resistivity times λ is 13.3 × 10⁻¹⁶ Ω m² along a, 20.0 along c and 28.9 along b, with a harmonic mean of 18.8."]}, "run_times": {"this_property": ["r²SCAN single point with band energies (6 atoms, 400 k-points, bands at 136 k-points): 9 s on 4 vCPUs (AMD EPYC).", "r²SCAN single point with band energies, 2 runs (6 atoms, 400 k-points): 6 s (bands at 345 k-points) and 7 s (bands at 320 k-points) on 16 vCPUs (AMD EPYC).", "BoltzTraP2, band interpolation and Boltzmann transport, 2 runs (6 atoms, 4 bands): 6 s (136 irreducible k-points) and 10 s (345 irreducible k-points) on 4 vCPUs (AMD EPYC).", "Together these used 5.1 vCPU-minutes."]}}